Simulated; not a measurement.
{"formula": "Pt2TiIn", "space_group": "Pmmn", "property": "electric field gradients and quadrupole couplings", "method": {"name": "r²SCAN", "program": "dft", "known_error": "These runs use's own PAW data, which differ from the ground state's."}, "notes": ["The gradients are for atoms at rest. Vzz is the tensor's principal value of largest size. A coupling is the size of eQVzz/h, for the isotope's tabulated quadrupole moment Q (Stone, IAEA, INDC(NDS)-0833, 2021).", "Spin–orbit coupling is left out, which can move the gradients at and beside Pt and In. In our tests it moved some heavy elements' by next to nothing, and Bi's in Bi₂Se₃ by over half.", "We haven't compared a gradient at Pt with measurement, so the known error doesn't cover it."], "caution": "Some of these results are doubtful; see the notes after them.", "values": {"sites": {"Pt": {"Vzz_1e21_V_per_m2": 1.32, "asymmetry": 0.21, "Vzz_axis": "along its bonds to In and Ti"}, "Ti": {"Vzz_1e21_V_per_m2": -0.84, "asymmetry": 0.26, "isotope": "49Ti", "quadrupole_coupling_size_MHz": 5.03, "highest_NQR_line_MHz": 1.07}, "In": {"Vzz_1e21_V_per_m2": -3.45, "asymmetry": 0.37, "isotope": "115In", "quadrupole_coupling_size_MHz": 64.5, "highest_NQR_line_MHz": 10.6}}}, "structure": {"origin_choice": 2, "cell": {"a": 4.751, "b": 5.7, "c": 4.849}, "sites": [["Pt", "4e", 0.25, 0.5008, 0.1939], ["Ti", "2a", 0.25, 0.25, 0.7088], ["In", "2b", 0.25, 0.75, 0.6934]], "relaxed_in": "r²SCAN", "starting_structure": "a calculated one from the Alexandria database"}, "ground_state": {"method": "r²SCAN", "program": "dft", "energy_above_hull_meV_per_atom": 70, "magnetic_order": "none"}, "notes_on_the_results": {"notes": ["By Löwdin's projections in the DFT code, Pt's d orbitals hold 9.01 electrons, and dxy + dx²−y² − (dxz + dyz)/2 − dz² is 0.00, with z along the axis of Vzz. These counts move charge from anions to cations, so they compare only between sites with like neighbours, and to about 0.03 electron. A positive imbalance makes Vzz more positive, but uneven p orbitals, which aren't counted, often outweigh it.", "The gradient at Pt is what is left of large parts that cancel.", "At Ti and In, a coarser mesh of k-points may change the gradient by up to a quarter, or by 0.04 × 10²¹ V/m² where it is small."]}, "run_times": {"this_property": ["r²SCAN single point with electric field gradients (8 atoms, 2,880 k-points): 58 s on 4 vCPUs (Intel Xeon).", "r²SCAN single point with electric field gradients on a coarser k-mesh as a check (8 atoms, 1,400 k-points): 67 s on 4 vCPUs (Intel Xeon).", "r²SCAN single point (8 atoms, 672 k-points): 64 s on 4 vCPUs (Intel Xeon).", "Together these used 13 vCPU-minutes."]}}